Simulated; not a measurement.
{"formula": "CeCuSn", "space_group": "P6_3/mmc", "property": "band gap", "method": {"name": "HSE06, without phonons or spin–orbit coupling", "program": "dft", "known_error": "In our tests HSE06 closed several narrow gaps, of up to 0.3 eV, and an optical one of 0.75 eV. A zero can also be false where the real crystal has a lower symmetry."}, "notes": ["The remaining notes are on the crystal's structure and ground state.", "A real form can lie above another if it is made at high pressure or temperature. DFT can also misrank two forms, as r²SCAN puts rutile above anatase, and hcp Co above bcc.", "r²SCAN leaves the 4f electron of trivalent Ce at the Fermi level, which can make an insulator a metal. A partly filled 4f shell has several states in r²SCAN, and a calculation can end in one that is up to 0.1 eV per atom above the lowest.", "r²SCAN can give a metal moments that are too large, or that the real one lacks, and can choose the wrong order."], "caution": "The crystal's structure or ground state is in some doubt; see the notes after the results.", "structure": {"cell": {"a": 4.533, "c": 8.24}, "sites": [["Ce", "2a", 0, 0, 0], ["Cu", "2c", "1/3", "2/3", 0.25], ["Sn", "2d", "1/3", "2/3", 0.75]], "relaxed_in": "r²SCAN", "starting_structure": "a calculated one from the Materials Project"}, "values": {"band_gap_eV": 0.0}, "ground_state": {"method": "r²SCAN", "program": "dft", "energy_above_hull_meV_per_atom": 9, "band_gap_eV": 0.0, "band_gap_with_spin_orbit_eV": 0.0, "magnetic_order": "ferromagnetic", "kind_of_order_is_decided_in_this_method": false}, "notes_on_the_results": {"notes": ["Neither spin has a gap at the Fermi level in HSE06.", "The remaining notes are on the crystal's structure and ground state.", "The crystal lies 9 meV per atom above another structure of this formula, one from OQMD in space group F-43m.", "The magnetic order is undecided, since the lowest states are too close to rank with confidence."]}, "run_times": {"this_property": ["HSE06 single point with band energies, 2 runs (6 atoms, 144 k-points, bands at 2 k-points, spin-polarised): 1.8 to 4.5 min each on 16 vCPUs (AMD EPYC).", "PBEsol+U single point, 3 runs (6 atoms, 32 k-points, spin-polarised): 7 to 20 s each on 4 vCPUs (AMD EPYC), summing to 45 s.", "PBEsol+U search for the lowest filling of the orbitals (6 atoms, 32 k-points, spin-polarised, light settings): 12 s on 4 vCPUs (AMD EPYC).", "Together these used 1.7 vCPU-hours."]}}